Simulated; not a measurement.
{"property": "hyperfine couplings of a paramagnetic defect, as ESR and ENDOR would see them", "host": "monoclinic HfO₂", "formula": "HfO2", "defect": "As on a site of Hf", "symbol": "As_Hf", "charge": 0, "spin_S": "1/2", "method": "Every coupling is calculated by DFT, and not measured, in the plane-wave PAW program VASP 6.6.1 (a patched build), with the tensors as in Szász, Hornos, Marsman and Gali (Phys. Rev. B 88, 075202). Each is under its method's name: the screened hybrid HSE06; DD-PBE0, an unscreened hybrid with a share of 1/ε∞ = 0.22 of exact exchange (with ε∞ from r²SCAN in our DFT code); the meta-GGA r²SCAN; or the GGA PBEsol. With less exact exchange a trapped carrier tends to spread further. The cell has 144 sites, on r²SCAN's lattice from our DFT code, with the Γ point alone, a cutoff of 400 eV and the PAW files As_GW, Hf_sv and O. The starting structure and the spin came from an earlier search over sites, shapes and spins, in r²SCAN and HSE06 in our DFT code. HSE06 relaxed it at that spin, aiming at forces under 0.05 eV/Å. Each method was then made self-consistent at that one structure and spin, from HSE06's orbitals. The contact term includes VASP's perturbative term for the core's polarisation at O, which VASP finds with a GGA's potential in every method. It leaves out the frozen core's polarisation at As and Hf. No quadrupole coupling is given for Hf, as the field gradient there depends too much on the PAW file or on spin–orbit coupling. The calculation is scalar-relativistic, with no spin–orbit coupling, and so has no g shift and no orbital term. It has no vibrations either. Nuclear spins, moments and abundances are from EasySpin's table, after Stone (IAEA INDC(NDS)-0658 and 0650).", "lab_check": "For nuclei other than transition-metal guests' own, the method passed its check against 73 measured couplings of 45 centres: HSE06's median error in a coupling's size was 7%, with 65 within 30%. DD-PBE0's was 7%, r²SCAN's 10% and PBEsol's 19%. HSE06's median error in 16 measured quadrupole couplings' sizes was 8%, and 58 of 71 centres had the point group of their source's model. Signs weren't checked, and many of the measured values were read from abstracts or from others' tables. Another 8 measured centres have no finished calculation.", "known_error": "In tests in HSE06 on a few centres, the largest coupling of the atom with the most spin changed by up to 7% in a cell twice as large (5 centres, in SiC, AlN, Si₃N₄ and HfO₂), by up to 3% with a higher cutoff and finer grids (9 centres), and by under 1% when relaxed further (10). In the first two of those tests, weaker couplings changed by up to 11% and 6%. All of those were at the Γ point. For five more centres in smaller cells of InGaZnO₄, In₂O₃ and ZnO, three of them at a mean-value point, the higher cutoff and finer grids changed none by over 4%. In narrower gaps the spin reaches further, and the errors are larger: for Se⁺ in Si, in PBEsol, 512 sites on a mesh changed the nearest Si's coupling by about 20%, and a weaker one by over a factor of two. Each PAW file was tested on a few small radicals or free ions, against all-electron X2C in PySCF in the same functional, with the coupling's operator by our own code. Each isotope below has VASP's error in a for the worst test with s-like spin, and for the worst with pure p or d spin, whose a comes from polarisation alone, where there was such a test. Those errors are percentages of the all-electron HSE06 value, and a positive one lies on the side away from zero. With p or d spin, much of r²SCAN's and PBEsol's difference from HSE06 in a is this error in the core's treatment, so b and the atoms' spins compare the functionals more fairly. The field gradients weren't tested in that way. Quadrupole couplings of B, Zn, Ga, Ge and In may be somewhat off. Searching 47 defects again, with three times the random moves, found a state that was over 0.1 eV lower at 5 of their 154 stable charges (3%), all in oxides.", "definitions": "Couplings are for H = S·A·I, with the state's whole spin S, and include the sign of the isotope's magnetic moment. The isotropic part a is the contact term. The axial part b is half of the dipolar principal value of largest size, so an axial tensor has a + 2b along its axis and a − b across it. At g = 2, 28.0 MHz splits a line by 1 mT. Vzz is the electric field gradient's principal value of largest size, and η is |Vxx − Vyy|/|Vzz|. In the methods other than HSE06, b and Vzz are from the principal values whose axes lie nearest to HSE06's. An atom's spin is the net spin, in electrons, of all the space that is nearer to it than to any other atom, so a vacancy's is shared among its neighbours. The parts by angular momentum are those within its PAW sphere, which misses much of a diffuse orbital and can take in some of a neighbour's. Places are in Å from the defect's middle. They and the axes are in the Cartesian frame of the primitive cell below. A small v is a vacancy.", "notes": ["In the search this charge was never the lowest, at any Fermi level in the gap, so it would be seen only out of equilibrium, as after light or irradiation."], "structure_in_HSE06": {"in_words": "One As lies 0.36 Å from a 7-fold site of Hf, with 4 O at 1.79 to 2.28 Å.", "atoms_as_element_x_y_z_spin": ["As 0.00 0.00 0.00 0.34", "O -1.43 -1.08 -0.10 0.09", "O -0.82 1.36 0.87 0.10", "O -0.48 0.59 -1.64 0.05", "O 1.83 1.09 -0.81 0.13", "O 1.39 -1.65 -1.04 0.06", "O 0.96 -1.53 1.66 0.13", "O 1.54 1.11 1.98 0.01"]}, "spin_on_all_atoms_by_element": {"HSE06": {"As": 0.34, "Hf": 0.02, "O": 0.64}, "DD-PBE0": {"As": 0.34, "Hf": 0.02, "O": 0.65}, "r²SCAN": {"As": 0.33, "Hf": 0.02, "O": 0.65}, "PBEsol": {"As": 0.3, "Hf": 0.03, "O": 0.67}}, "isotopes": {"⁷⁵As": {"I": "3/2", "γ/2π_MHz/T": 7.315, "Q_barn": 0.314, "natural_abundance_percent": 100.0, "tests_on_radicals": {"with s-like spin": {"all_electron_a_in_HSE06_MHz": 1127, "VASP's_error_percent": {"HSE06": 2, "r²SCAN": -3, "PBEsol": 3}}, "with pure p spin": {"all_electron_a_in_HSE06_MHz": -25.0, "VASP's_error_percent": {"HSE06": 43, "r²SCAN": 218, "PBEsol": -30}}, "VASP's_error_in_b_in_HSE06_percent": 1}}, "¹⁷O": {"I": "5/2", "γ/2π_MHz/T": -5.774, "Q_barn": -0.0256, "natural_abundance_percent": 0.038, "tests_on_radicals": {"with s-like spin": {"all_electron_a_in_HSE06_MHz": -275, "VASP's_error_percent": {"HSE06": 3, "r²SCAN": 15, "PBEsol": 6}}, "with pure p spin": {"all_electron_a_in_HSE06_MHz": -58.8, "VASP's_error_percent": {"HSE06": 5, "r²SCAN": 69, "PBEsol": 19}}, "VASP's_error_in_b_in_HSE06_percent": 2}}, "¹⁷⁷Hf": {"I": "7/2", "γ/2π_MHz/T": 1.728, "Q_barn": 3.37, "natural_abundance_percent": 18.6, "tests_on_radicals": {"with pure d spin": "none", "with s-like spin": {"all_electron_a_in_HSE06_MHz": 511, "VASP's_error_percent": {"HSE06": 10, "r²SCAN": 10, "PBEsol": 12}}, "VASP's_error_in_b_in_HSE06_percent": -7}}}, "about_the_shells": "No symmetry was imposed on the runs. The approximate point group has those of the crystal's operations that keep the nearby atoms within 0.07 Å (0.2 Å in a flexible network, if its bonds match), and the main spins and their couplings within 15%, in HSE06 or on a mesh if one was run. Spins and tensors are averaged over it, since the supercell and its k-point often have less symmetry than the defect. Where they split like nuclei by more than that, the group found is too low. A shell is the nuclei of one element that lie about as far from the defect's middle and whose principal values match within about 5% of the largest, by symmetry or by chance. Its values are their mean, and its place, neighbours and axis are those of one of them. Only the defect's own atoms, those with the most spin and the most strongly coupled are given, and none that lies nearly as close to the defect's image in the next cell. The values are for one frozen structure, whose spin can be gathered on fewer atoms than ESR finds. A real centre that hops or tunnels between like distortions shows their average, and one on another of the host's sites may differ.", "approximate_point_group": "C1", "shells": [{"nucleus": "⁷⁵As", "count": 1, "role": "the defect's own and the one with the most spin in HSE06", "place_Å": "0.00 0.00 0.00", "neighbours": "3 O at 1.79 to 1.81 Å", "spin_on_each_atom": {"HSE06": 0.343, "DD-PBE0": 0.337, "r²SCAN": 0.328, "PBEsol": 0.3}, "spin_in_its_sphere_in_HSE06": {"s": 0.209, "p": 0.104, "d": -0.003}, "isotropic_a_MHz": {"HSE06": 5067, "DD-PBE0": 5003, "r²SCAN": 4694, "PBEsol": 4398}, "axial_b_MHz": {"HSE06": 87.7, "DD-PBE0": 85.5, "r²SCAN": 81.0, "PBEsol": 66.4}, "principal_values_in_HSE06_MHz": [5242, 4982, 4977], "axis_of_b_in_HSE06": "0.88 -0.30 0.36", "quadrupole_coupling_eQVzz/h_MHz": {"HSE06": -83.8, "DD-PBE0": -82.7, "r²SCAN": -83.7, "PBEsol": -74.1}, "η_in_HSE06": 0.19}, {"nucleus": "¹⁷O", "count": 1, "place_Å": "0.97 -1.53 1.66", "from_the_nearest_atom_with_the_most_spin_Å": 2.46, "neighbours": "3 Hf at 2.12 to 2.19 Å", "spin_on_each_atom": {"HSE06": 0.131, "DD-PBE0": 0.132, "r²SCAN": 0.135, "PBEsol": 0.131}, "spin_in_its_sphere_in_HSE06": {"s": 0.008, "p": 0.108}, "isotropic_a_MHz": {"HSE06": -61.0, "DD-PBE0": -59.3, "r²SCAN": -65.1, "PBEsol": -46.3}, "core's_part_of_a_in_HSE06_MHz": 17.2, "axial_b_MHz": {"HSE06": -20.8, "DD-PBE0": -20.9, "r²SCAN": -21.3, "PBEsol": -19.6}, "principal_values_in_HSE06_MHz": [-103, -40.3, -40.1], "axis_of_b_in_HSE06": "-0.40 0.65 -0.64", "quadrupole_coupling_eQVzz/h_MHz": {"HSE06": -1.81, "DD-PBE0": -1.83, "r²SCAN": -1.86, "PBEsol": -1.85}, "η_in_HSE06": 0.27}, {"nucleus": "¹⁷O", "count": 1, "place_Å": "1.83 1.09 -0.81", "from_the_nearest_atom_with_the_most_spin_Å": 2.28, "neighbours": "3 Hf at 2.13 to 2.23 Å and 1 As at 2.28 Å", "spin_on_each_atom": {"HSE06": 0.129, "DD-PBE0": 0.129, "r²SCAN": 0.128, "PBEsol": 0.122}, "spin_in_its_sphere_in_HSE06": {"s": 0.006, "p": 0.105}, "isotropic_a_MHz": {"HSE06": -42.0, "DD-PBE0": -40.6, "r²SCAN": -46.2, "PBEsol": -29.4}, "core's_part_of_a_in_HSE06_MHz": 17.1, "axial_b_MHz": {"HSE06": -20.6, "DD-PBE0": -20.5, "r²SCAN": -20.3, "PBEsol": -18.2}, "principal_values_in_HSE06_MHz": [-83.3, -21.5, -21.3], "axis_of_b_in_HSE06": "0.61 0.55 -0.57", "quadrupole_coupling_eQVzz/h_MHz": {"HSE06": -2.38, "DD-PBE0": -2.39, "r²SCAN": -2.47, "PBEsol": -2.27}, "η_in_HSE06": 0.14}, {"nucleus": "¹⁷O", "count": 1, "place_Å": "-0.82 1.36 0.87", "from_the_nearest_atom_with_the_most_spin_Å": 1.8, "neighbours": "1 As at 1.80 Å and 2 Hf at 2.16 to 2.21 Å", "spin_on_each_atom": {"HSE06": 0.098, "DD-PBE0": 0.098, "r²SCAN": 0.093, "PBEsol": 0.09}, "spin_in_its_sphere_in_HSE06": {"s": 0.006, "p": 0.082}, "isotropic_a_MHz": {"HSE06": -43.9, "DD-PBE0": -43.3, "r²SCAN": -47.4, "PBEsol": -38.8}, "core's_part_of_a_in_HSE06_MHz": 13.3, "axial_b_MHz": {"HSE06": -17.0, "DD-PBE0": -16.9, "r²SCAN": -16.2, "PBEsol": -14.8}, "principal_values_in_HSE06_MHz": [-77.9, -27.2, -26.6], "axis_of_b_in_HSE06": "-0.62 0.74 0.24", "quadrupole_coupling_eQVzz/h_MHz": {"HSE06": -7.25, "DD-PBE0": -7.18, "r²SCAN": -6.97, "PBEsol": -6.57}, "η_in_HSE06": 0.27}, {"nucleus": "¹⁷O", "count": 1, "place_Å": "-1.43 -1.08 -0.10", "from_the_nearest_atom_with_the_most_spin_Å": 1.79, "neighbours": "1 As at 1.79 Å and 2 Hf at 2.13 to 2.18 Å", "spin_on_each_atom": {"HSE06": 0.088, "DD-PBE0": 0.087, "r²SCAN": 0.084, "PBEsol": 0.084}, "spin_in_its_sphere_in_HSE06": {"s": 0.004, "p": 0.077}, "isotropic_a_MHz": {"HSE06": -28.1, "DD-PBE0": -27.6, "r²SCAN": -30.8, "PBEsol": -24.4}, "core's_part_of_a_in_HSE06_MHz": 12.7, "axial_b_MHz": {"HSE06": -16.0, "DD-PBE0": -15.9, "r²SCAN": -15.4, "PBEsol": -14.4}, "principal_values_in_HSE06_MHz": [-60.2, -12.2, -12.0], "axis_of_b_in_HSE06": "0.95 0.17 0.28", "quadrupole_coupling_eQVzz/h_MHz": {"HSE06": -6.38, "DD-PBE0": -6.31, "r²SCAN": -6.11, "PBEsol": -5.69}, "η_in_HSE06": 0.3}, {"nucleus": "¹⁷O", "count": 1, "place_Å": "1.39 -1.65 -1.04", "from_the_nearest_atom_with_the_most_spin_Å": 2.4, "neighbours": "3 Hf at 2.09 to 2.20 Å and 1 As at 2.40 Å", "spin_on_each_atom": {"HSE06": 0.063, "DD-PBE0": 0.064, "r²SCAN": 0.064, "PBEsol": 0.064}, "spin_in_its_sphere_in_HSE06": {"s": 0.004, "p": 0.048}, "isotropic_a_MHz": {"HSE06": -27.7, "DD-PBE0": -26.8, "r²SCAN": -29.3, "PBEsol": -20.5}, "core's_part_of_a_in_HSE06_MHz": 7.72, "axial_b_MHz": {"HSE06": -9.8, "DD-PBE0": -9.79, "r²SCAN": -9.79, "PBEsol": -9.11}, "principal_values_in_HSE06_MHz": [-47.3, -17.9, -17.9], "axis_of_b_in_HSE06": "-0.58 0.69 0.43", "quadrupole_coupling_eQVzz/h_MHz": {"HSE06": -1.9, "DD-PBE0": -1.9, "r²SCAN": -1.98, "PBEsol": -1.95}, "η_in_HSE06": 0.16}, {"nucleus": "¹⁷O", "count": 1, "place_Å": "-0.48 0.59 -1.64", "from_the_nearest_atom_with_the_most_spin_Å": 1.81, "neighbours": "1 As at 1.81 Å and 2 Hf at 2.12 to 2.14 Å", "spin_on_each_atom": {"HSE06": 0.051, "DD-PBE0": 0.052, "r²SCAN": 0.049, "PBEsol": 0.052}, "spin_in_its_sphere_in_HSE06": {"s": 0.001, "p": 0.044}, "isotropic_a_MHz": {"HSE06": -5.7, "DD-PBE0": -5.67, "r²SCAN": -8.21, "PBEsol": -6.01}, "core's_part_of_a_in_HSE06_MHz": 7.45, "axial_b_MHz": {"HSE06": -9.51, "DD-PBE0": -9.53, "r²SCAN": -9.07, "PBEsol": -8.87}, "principal_values_in_HSE06_MHz": [-24.7, 4.03, 3.58], "axis_of_b_in_HSE06": "0.51 -0.43 0.75", "quadrupole_coupling_eQVzz/h_MHz": {"HSE06": -5.6, "DD-PBE0": -5.55, "r²SCAN": -5.43, "PBEsol": -5.04}, "η_in_HSE06": 0.49}, {"nucleus": "¹⁷⁷Hf", "count": 1, "place_Å": "-2.61 2.54 0.61", "from_the_nearest_atom_with_the_most_spin_Å": 3.69, "neighbours": "7 O at 2.03 to 2.24 Å", "spin_on_each_atom": {"HSE06": 0.007, "DD-PBE0": 0.007, "r²SCAN": 0.007, "PBEsol": 0.008}, "spin_in_its_sphere_in_HSE06": {"p": 0.001, "d": 0.007}, "isotropic_a_MHz": {"HSE06": 12.1, "DD-PBE0": 12.2, "r²SCAN": 11.8, "PBEsol": 11.4}, "axial_b_MHz": {"HSE06": 1.55, "DD-PBE0": 1.56, "r²SCAN": 1.45, "PBEsol": 1.5}, "principal_values_in_HSE06_MHz": [15.2, 10.7, 10.4], "axis_of_b_in_HSE06": "0.82 -0.55 0.13"}], "agreement_between_methods": {"about": "Each is against HSE06. The overlap is 1 − Σ|s − s′|/Σ(|s| + |s′|) over all atoms, and is 1 where their spins are the same. The counts and the mean are over the shells above that have a principal value of 5 MHz or more in HSE06, and the mean is of the changes' sizes, in the principal value whose axis lies nearest to that of HSE06's largest. DD-PBE0 has nearly HSE06's share of exact exchange in this host, so their agreement is little test.", "DD-PBE0": {"overlap_of_the_atoms'_spins": 0.99, "shells_with_the_same_sign_of_a": "8 of 8", "same_strongest_shell": true, "mean_change_in_the_largest_principal_value_percent": 1}, "r²SCAN": {"overlap_of_the_atoms'_spins": 0.98, "shells_with_the_same_sign_of_a": "8 of 8", "same_strongest_shell": true, "mean_change_in_the_largest_principal_value_percent": 4}, "PBEsol": {"overlap_of_the_atoms'_spins": 0.94, "shells_with_the_same_sign_of_a": "8 of 8", "same_strongest_shell": true, "mean_change_in_the_largest_principal_value_percent": 13}}, "host_crystal": {"space_group": "P2_1/c", "primitive_cell_Å": ["5.1136 0.0000 -0.0068", "0.0000 5.1816 0.0000", "-0.8647 0.0000 5.2237"], "supercell_matrix": [[-1, 2, -1], [1, 2, 1], [2, -1, -1]], "nearest_image_Å": 12.4}, "run_times": ["a rough start in PBEsol or PBEsol+U, an HSE06 relaxation, and the couplings in HSE06 and then in the three other methods, in VASP (144 atoms): 5,049 s on 16 vCPUs (AMD EPYC)."]}